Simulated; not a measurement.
{"formula": "Cu2InF8", "space_group": "I422", "property": "relaxed structure and formation energy", "method": {"name": "r²SCAN", "program": "dft", "known_error": "On oxides and halides in our tests, it missed measured formation enthalpies by 0.07 eV per atom and volumes by 1% on average. Its competing phases and elements may have used any of our builds. Put on one zero, their energies agreed within 0.13 meV per atom in nine of ten, but about one magnetic run in fifty ended in another state."}, "notes": ["A learned potential took the relaxation's first steps, and DFT finished it. No distortion of lower symmetry was looked for, except any that an order of spins or orbitals brings, so the crystal may be unstable against one.", "The hull is built from a list of measured and predicted phases of these elements, in the same method. Most of those were relaxed by a learned potential and then loosely by DFT, which in a few left the potential's cell as it was.", "In our tests the cohesive energies of 22 transition metals missed by 0.4 eV per atom on average, and a compound carries its elements' errors in proportion.", "The states at the Fermi level are averaged over about 0.1 eV.", "The formation energy is relative to fcc Cu, tetragonal In and F₂ molecules.", "Our list of phases has no other structure of this formula, so none was compared.", "Without a U, r²SCAN can turn an insulating oxide or halide with moments into a metal.", "r²SCAN can give a metal moments that are too large, or that the real one lacks, and can choose the wrong order."], "values": {"formation_energy_eV_per_atom": -2.031, "energy_above_hull_meV_per_atom": 93, "cohesive_energy_eV_per_atom": 3.6, "band_gap_eV": 0.0, "states_at_fermi_level_per_eV_per_atom": 0.42, "unenhanced_sommerfeld_coefficient_mJ_per_K2_per_mol_of_atoms": 0.99, "density_g_per_cm3": 4.84, "volume_Å3_per_atom": 12.28, "magnetic_order": "ferromagnetic", "kind_of_order_is_decided_in_this_method": true, "net_moment_μB_per_formula_unit": 1.0, "dimensions_of_bonding": 3, "is_polar": false, "nearest_neighbours_Å": {"Cu–F": 1.82, "In–F": 2.18}, "neighbours": {"Cu": "4 F at 1.82 Å [CuF₄ square]", "In": "8 F at 2.18 Å [InF₈ square antiprism]", "F": "1 Cu at 1.82 Å and 1 In at 2.18 Å (Cu–F–In 127°)"}, "shortest_distances_of_other_pairs_Å": {"Cu–In": 3.59, "Cu–Cu": 3.72}, "lowest_mixture_of_other_formulas": [{"formula": "CuF3", "space_group": "R-3c", "share_of_atoms": 0.364, "formation_energy_eV_per_atom": -1.662, "structure_is_from": "our own calculations"}, {"formula": "InF3", "space_group": "R-3c", "share_of_atoms": 0.364, "formation_energy_eV_per_atom": -2.804, "structure_is_from": "the Materials Project"}, {"formula": "CuF2", "space_group": "P2_1/c", "share_of_atoms": 0.273, "formation_energy_eV_per_atom": -1.833, "structure_is_from": "the Materials Project"}], "energy_above_that_mixture_meV_per_atom": 93}, "structure": {"cell": {"a": 5.256, "c": 9.776}, "sites": [["Cu", "4d", 0, 0.5, 0.25], ["In", "2a", 0, 0, 0], ["F", "16k", 0.1618, 0.3088, 0.8785]], "relaxed_in": "r²SCAN", "before_relaxation": {"source": "a calculated one from the Alexandria database", "space_group": "I422", "cell": {"a": 5.36, "c": 9.911}, "sites": [["Cu", "4d", 0, 0.5, 0.25], ["In", "2a", 0, 0, 0], ["F", "16k", 0.1609, 0.3086, 0.8786]]}}, "notes_on_the_results": {"notes": ["Through its 4 F, Cu shares corners with 4 In. Through its 8 F, In shares corners with 8 Cu.", "Its Fermi level lies about 0.3 eV above a gap of about 0.3 eV, with 1 electron between them for every 11 atoms, and about 0.3 eV below a gap of about 0.8 eV, with 1 hole between them for every 11 atoms."]}, "run_times": {"relaxation_and_ground_state": ["The learned potential PET-MAD, first guess at the structure, which DFT may not use (11 atoms): 13 s on 4 vCPUs (AMD EPYC).", "r²SCAN single point, 8 runs: from 8 s (11 atoms, 128 k-points, light settings) to 27 s (22 atoms, 64 k-points, spin-polarised, light settings) on 4 vCPUs (AMD EPYC), summing to 2.2 min.", "r²SCAN single point, 8 runs (spin-polarised): from 9 s (22 atoms, 64 k-points, light settings) to 1.8 min (44 atoms, 256 k-points) on 16 vCPUs (AMD EPYC), summing to 4.8 min.", "r²SCAN relaxation (11 atoms, 288 k-points, spin-polarised, 6 steps): 12 s on 16 vCPUs (AMD EPYC).", "r²SCAN single point with band energies, 2 runs (11 atoms, 1,024 k-points, spin-polarised): 19 s (bands at 29 k-points) and 23 s (bands at 153 k-points) on 16 vCPUs (AMD EPYC).", "Together these used 1.7 vCPU-hours."]}}